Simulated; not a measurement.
{"formula": "Ta8NbMo2", "space_group": "C2/m", "property": "orbital make-up of the electronic states", "method": {"name": "r²SCAN, with Löwdin's projections of the states", "program": "our DFT code", "known_error": "In our tests on 61 crystals, our DFT code and VASP agreed within 0.05 eV on a centre and 1 point on a share nine times in ten, but another choice of orbitals often changes a share by 10 to 60% of itself, and typically moves a centre by 0.1 eV, or by 0.3 for an early metal's d and 0.7 for a metal's p."}, "notes": ["Our DFT code projects the states on free atoms' orbitals, made orthogonal by Löwdin's method, and our own script averages over energy, so counts and shares are approximate.", "A shell's centre is the mean energy of the middle 80% of its filled states, over all its element's atoms, and its marks are the means around their 10% and 90% points. Its count includes its share of the bonds, so a formally empty shell has one too.", "Energies are from the Fermi level, and states are counted down to −17 eV. A shell may have gaps between its marks, so its centre is a mean and needn't be a level. Weight in a distant band can pull a mark far out, and the centre too.", "Densities of states are of both spins, and are converged to about 5%, except beside narrow peaks and in dips. Those at the Fermi level are averaged over about 0.1 eV, so beside a steep edge they take in its tail.", "The rest of the states lies in shells that aren't named, such as most elements' outer s, or in no orbital, as between the atoms. Most metals' empty p shells aren't projected on, so their neighbours' counts and shares take in part of that weight.", "These states are calculated without spin–orbit coupling, which would split Ta 5d."], "structure": {"cell": {"a": 13.45, "b": 4.651, "c": 7.077, "beta": 119.37}, "sites": [["Ta", "4i", 0.0953, 0, 0.4571], ["Ta", "4i", 0.1819, 0, 0.9224], ["Ta", "4i", 0.3599, 0, 0.8067], ["Ta", "4i", 0.4495, 0, 0.2727], ["Nb", "2a", 0, 0, 0], ["Mo", "4i", 0.2746, 0, 0.3638]], "relaxed_in": "r²SCAN", "starting_structure": "a calculated one from the Alexandria database"}, "values": {"filled_shells": {"Ta 5d": {"electrons_per_atom": 4.0, "centre_eV": -1.85, "lower_mark_eV": -3.8, "upper_mark_eV": -0.4}, "Nb 4d": {"electrons_per_atom": 4.4, "centre_eV": -1.7, "lower_mark_eV": -3.8, "upper_mark_eV": -0.3}, "Mo 4d": {"electrons_per_atom": 5.4, "centre_eV": -1.95, "lower_mark_eV": -3.8, "upper_mark_eV": -0.5}}, "states_at_the_fermi_level_per_eV_per_atom": 0.99, "mean_states_per_eV_per_atom_in_ranges_from_the_fermi_level": {"−1.5 to 0 eV": 1.34, "−0.3 to 0 eV": 1.15, "0 to 0.3 eV": 0.86, "0 to 1.5 eV": 0.52}, "shares_at_the_fermi_level_percent": {"Ta 5d": 64, "Mo 4d": 11, "Nb 4d": 10, "the rest": 15}, "states_at_the_fermi_level_per_eV_per_atom_of_its_element": {"Ta 5d": 0.86, "Nb 4d": 1.11, "Mo 4d": 0.59}}, "ground_state": {"method": "r²SCAN", "program": "our DFT code", "energy_above_hull_meV_per_atom": 11, "magnetic_order": "none"}, "notes_on_the_results": {"notes": ["Within 1.5 eV of the Fermi level the density of states, per eV and atom and averaged over about 0.1 eV, is highest (1.59) at −0.60 eV. It stays above half of that from −2.03 to +0.23 eV, which reaches beyond those 1.5 eV. Within 1.5 eV of the Fermi level it is lowest (0.34) at +0.90 eV."]}, "run_times": {"this_property": ["Our DFT code, r²SCAN single point with density of states (11 atoms, 384 k-points, 2,475-point k-mesh for the density of states): 64 s on 16 vCPUs (AMD EPYC)."]}}